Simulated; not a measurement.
{"material": "Zr(0001) on La₂O₃(0001) (A-type sesquioxide structure)", "family": "metal films on oxides and halides", "design": {"metal": "Zr(0001)", "substrate": "La2O3(0001)"}, "interface": "Zr(0001) on La₂O₃(0001) (A-type sesquioxide structure)", "metal_structure": "hcp", "model": "A clean film on a clean face, at 0 K. It is strained to a common cell with at least six of its atoms to a layer, and never to a smaller one or a multiple of that, even where the two lattices match, so it usually meets the face at many different sites. The work of adhesion is the work to part them, or twice the metal's surface energy if that is less. The contact angle follows from it by the Young–Dupré equation.", "method": "r²SCAN+rVV10 with PAW at 450 eV, in the DFT code. The learned potential PET-MAD searched for the face's reconstruction and the film's placing, and DFT relaxed the lowest that it found, with the ceramic's lower half held and the film's outer layers rigid. There is no dipole correction. Each material's crystal and surface energy, and an insulator's band edges, were calculated once beforehand, and aren't among this design's timed runs.", "check_against_measurements": {"summary": "The work of adhesion was compared with published wetting, mostly read at second hand (Harding 1970, Ogino 1973, Li 1992, Gladkikh 2015, and others). Nearly all is of liquid drops, whose works were divided by 0.78, the median ratio of the liquids' measured tensions to the calculated surface energies. On 46 pairs, changes were 0.73 J/m² off, against 0.84 for predicting none, but changes of substrate alone were no better than predicting none, and Fe, Co and Ni on silica came out about 1 J/m² too low. So the least change is supported only for a change of metal. A single contact angle, fitted to all pairs, does better, at 0.60. Pairs that reacted in the laboratory were left out, though some are allowed here, such as Ti on MgO. The angle was not scored, and the height and the barrier are unchecked. Three pairs that were found later, on Y₂O₃ and BaTiO₃, were missed by 0.4 to 0.6 J/m², and leave those figures nearly as they are. Only 16 of the listed crystals were compared, so the rest are unchecked, as are films of Sb, Bi and compounds.", "properties": {"work of adhesion": {"bar": "missed, with an error in a change of 0.73 J/m² where at most 0.45 was allowed, and 73% of signs right where 80% were needed", "least_change_taken_as_resolved": "0.8 J/m²"}}, "failed": {"a work of adhesion's change between two substrates": "an error in a change of 0.68 J/m², against a bar of 0.45 and 0.60 for predicting no change"}}, "work_of_adhesion_J_per_m2": 1.71, "work_to_part_J_per_m2": 1.71, "work_to_part_before_sides_relax_J_per_m2": 3.2, "work_to_part_by_PET_MAD_J_per_m2": 1.66, "contact_angle_degrees": 97, "metal_surface_energy_J_per_m2": 1.95, "ceramic_surface_energy_mean_of_both_faces_J_per_m2": 0.98, "first_layer_above_highest_ceramic_atom_angstrom": 1.41, "first_layer_to_nearest_ceramic_atom": {"Zr–O": {"least_angstrom": 2.1, "mean_angstrom": 2.39}, "Zr–La": {"least_angstrom": 3.03, "mean_angstrom": 3.29}}, "area_angstrom2": 106.9, "film_principal_strains": [0.0522, -0.0647], "angle_as_laid_between_film_shortest_in_plane_bond_and_face_shortest_repeat_degrees": 27.0, "k_mesh": [4, 2, 1], "electron_barrier_with_HSE06_edges_eV": 1.07, "ceramic_HSE06_gap_on_its_mesh_eV": 5.29, "barrier_range_over_the_middle_atoms_eV": 0.76, "barrier_definition": "The bulk's HSE06 conduction edge, lined up on the electrostatic potential at the slab's middle atoms, less the slab's r²SCAN+rVV10 Fermi level. The range is the span of those atoms' line-ups. That span is between single sites of a thin, relaxed slab, and isn't the mean's error. In 101 test designs the innermost atoms alone moved the mean by at most about 0.25 eV.", "bulk_HSE06_and_r2SCAN_edges_seconds_on_16_CPUs": 53, "structure_relaxed_by_PET_MAD": {"cell_angstrom": [[0.0, 6.805, 0.0], [-15.715, 0.0, 0.0], [0.0, 0.0, 31.418]], "elements": ["O", "O", "O", "O", "O", "O", "O", "O", "La", "La", "La", "La", "La", "La", "La", "La", "O", "O", "O", "O", "O", "O", "O", "O", "La", "La", "La", "La", "La", "La", "La", "La", "O", "O", "O", "O", "O", "O", "O", "O", "O", "O", "O", "O", "O", "O", "O", "O", "La", "La", "La", "La", "La", "La", "La", "La", "O", "O", "O", "O", "O", "O", "O", "O", "La", "La", "La", "La", "La", "La", "La", "La", "O", "O", "O", "O", "O", "O", "O", "O", "Zr", "Zr", "Zr", "Zr", "Zr", "Zr", "Zr", "Zr", "Zr", "Zr", "Zr", "Zr", "Zr", "Zr", "Zr", "Zr", "Zr", "Zr", "Zr", "Zr", "Zr", "Zr", "Zr", "Zr", "Zr", "Zr", "Zr", "Zr", "Zr", "Zr", "Zr", "Zr", "Zr", "Zr", "Zr", "Zr", "Zr", "Zr", "Zr", "Zr", "Zr", "Zr", "Zr", "Zr", "Zr", "Zr", "Zr", "Zr"], "positions_angstrom": [[-11.78, 2.272, 5.5], [-13.745, 5.675, 5.5], [-7.852, 2.272, 5.5], [-9.816, 5.675, 5.5], [-3.923, 2.272, 5.5], [-5.888, 5.675, 5.5], [-15.709, 2.272, 5.5], [-1.959, 5.675, 5.5], [-9.804, 1.147, 6.103], [-11.768, 4.549, 6.103], [-5.876, 1.147, 6.103], [-7.84, 4.549, 6.103], [-1.947, 1.147, 6.103], [-3.911, 4.549, 6.103], [-13.733, 1.147, 6.103], [-15.697, 4.549, 6.103], [-11.805, 6.79, 7.606], [-13.769, 3.388, 7.606], [-7.876, 6.79, 7.606], [-9.841, 3.388, 7.606], [-3.948, 6.79, 7.606], [-5.912, 3.388, 7.606], [-0.019, 6.79, 7.606], [-1.983, 3.388, 7.606], [-11.782, 2.271, 9.084], [-13.746, 5.673, 9.084], [-7.853, 2.271, 9.084], [-9.818, 5.673, 9.084], [-3.925, 2.271, 9.084], [-5.889, 5.673, 9.084], [-15.711, 2.271, 9.084], [-1.96, 5.673, 9.084], [-9.822, 1.134, 9.743], [-11.786, 4.536, 9.743], [-5.893, 1.134, 9.743], [-7.857, 4.536, 9.743], [-1.964, 1.134, 9.743], [-3.929, 4.536, 9.743], [-13.75, 1.134, 9.743], [-0.0, 4.536, 9.743], [-11.782, 2.252, 11.599], [-13.726, 5.652, 11.581], [-7.866, 2.257, 11.581], [-9.838, 5.655, 11.582], [-3.916, 2.347, 11.571], [-5.934, 5.675, 11.578], [-0.007, 2.24, 11.59], [-1.926, 5.689, 11.602], [-9.799, 1.116, 12.152], [-11.782, 4.512, 12.141], [-5.83, 1.16, 12.165], [-7.865, 4.51, 12.147], [-2.038, 1.155, 12.198], [-3.929, 4.632, 12.176], [-13.767, 1.113, 12.152], [-15.703, 4.506, 12.148], [-11.758, -0.023, 13.913], [-13.727, 3.342, 13.887], [-8.007, 0.009, 13.906], [-9.8, 3.342, 13.905], [-4.06, 0.031, 13.506], [-6.1, 3.498, 13.916], [0.208, -0.017, 13.911], [-1.721, 3.451, 13.915], [-11.771, 2.225, 15.163], [-13.635, 5.595, 15.18], [-7.87, 2.23, 15.184], [-9.878, 5.633, 15.186], [-3.908, 2.474, 15.547], [-5.924, 5.727, 15.046], [0.033, 2.217, 15.172], [-1.661, 5.612, 15.215], [-9.954, 1.132, 16.631], [-11.735, 4.412, 15.939], [-5.896, 1.146, 15.892], [-8.252, 4.304, 16.797], [-1.964, 1.081, 15.844], [-3.836, 4.94, 15.767], [-13.595, 1.069, 16.678], [0.217, 4.455, 16.607], [-3.873, 5.464, 17.838], [-3.997, 9.353, 18.822], [-6.207, 7.617, 17.952], [-8.983, 6.23, 18.104], [-6.554, 11.174, 18.266], [-9.255, 9.561, 18.11], [-11.788, 7.608, 18.069], [-14.649, 6.2, 18.081], [-11.82, 11.346, 18.031], [-14.347, 9.497, 18.072], [-1.653, 7.766, 17.937], [-1.247, 10.927, 18.286], [-1.853, 6.052, 20.659], [-1.894, 9.396, 20.894], [-4.557, 7.462, 20.806], [-7.227, 6.02, 20.754], [-4.559, 11.194, 20.852], [-7.141, 9.34, 20.595], [-9.833, 7.73, 20.711], [-12.501, 6.085, 20.706], [-9.774, 11.23, 20.66], [-12.344, 9.416, 20.572], [-15.037, 7.874, 20.635], [-14.972, 11.152, 20.699], [-3.934, 6.016, 23.349], [-3.934, 9.418, 23.349], [-6.553, 7.717, 23.349], [-9.172, 6.016, 23.349], [-6.553, 11.12, 23.349], [-9.172, 9.418, 23.349], [-11.792, 7.717, 23.349], [-14.411, 6.016, 23.349], [-11.792, 11.12, 23.349], [-14.411, 9.418, 23.349], [-1.315, 7.717, 23.349], [-1.315, 11.12, 23.349], [-2.188, 6.016, 25.918], [-2.188, 9.418, 25.918], [-4.807, 7.717, 25.918], [-7.426, 6.016, 25.918], [-4.807, 11.12, 25.918], [-7.426, 9.418, 25.918], [-10.046, 7.717, 25.918], [-12.665, 6.016, 25.918], [-10.046, 11.12, 25.918], [-12.665, 9.418, 25.918], [-15.284, 7.717, 25.918], [-15.284, 11.12, 25.918]]}, "structure_relaxed_by_DFT": {"cell_angstrom": [[0.0, 6.805, 0.0], [-15.715, 0.0, 0.0], [0.0, 0.0, 31.418]], "elements": ["O", "O", "O", "O", "O", "O", "O", "O", "La", "La", "La", "La", "La", "La", "La", "La", "O", "O", "O", "O", "O", "O", "O", "O", "La", "La", "La", "La", "La", "La", "La", "La", "O", "O", "O", "O", "O", "O", "O", "O", "O", "O", "O", "O", "O", "O", "O", "O", "La", "La", "La", "La", "La", "La", "La", "La", "O", "O", "O", "O", "O", "O", "O", "O", "La", "La", "La", "La", "La", "La", "La", "La", "O", "O", "O", "O", "O", "O", "O", "O", "Zr", "Zr", "Zr", "Zr", "Zr", "Zr", "Zr", "Zr", "Zr", "Zr", "Zr", "Zr", "Zr", "Zr", "Zr", "Zr", "Zr", "Zr", "Zr", "Zr", "Zr", "Zr", "Zr", "Zr", "Zr", "Zr", "Zr", "Zr", "Zr", "Zr", "Zr", "Zr", "Zr", "Zr", "Zr", "Zr", "Zr", "Zr", "Zr", "Zr", "Zr", "Zr", "Zr", "Zr", "Zr", "Zr", "Zr", "Zr"], "positions_angstrom": [[-11.78, 2.272, 5.5], [-13.745, 5.675, 5.5], [-7.852, 2.272, 5.5], [-9.816, 5.675, 5.5], [-3.923, 2.272, 5.5], [-5.888, 5.675, 5.5], [-15.709, 2.272, 5.5], [-1.959, 5.675, 5.5], [-9.804, 1.147, 6.103], [-11.768, 4.549, 6.103], [-5.876, 1.147, 6.103], [-7.84, 4.549, 6.103], [-1.947, 1.147, 6.103], [-3.911, 4.549, 6.103], [-13.733, 1.147, 6.103], [-15.697, 4.549, 6.103], [-11.805, 6.79, 7.606], [-13.769, 3.388, 7.606], [-7.876, 6.79, 7.606], [-9.841, 3.388, 7.606], [-3.948, 6.79, 7.606], [-5.912, 3.388, 7.606], [-0.019, 6.79, 7.606], [-1.983, 3.388, 7.606], [-11.782, 2.271, 9.084], [-13.746, 5.673, 9.084], [-7.853, 2.271, 9.084], [-9.818, 5.673, 9.084], [-3.925, 2.271, 9.084], [-5.889, 5.673, 9.084], [-15.711, 2.271, 9.084], [-1.96, 5.673, 9.084], [-9.822, 1.134, 9.743], [-11.786, 4.536, 9.743], [-5.893, 1.134, 9.743], [-7.857, 4.536, 9.743], [-1.964, 1.134, 9.743], [-3.929, 4.536, 9.743], [-13.75, 1.134, 9.743], [0.0, 4.536, 9.743], [-11.79, 2.253, 11.553], [-13.719, 5.648, 11.53], [-7.866, 2.25, 11.516], [-9.846, 5.651, 11.528], [-3.933, 2.374, 11.55], [-5.939, 5.668, 11.55], [0.013, 2.25, 11.531], [-1.913, 5.674, 11.555], [-9.8, 1.118, 12.158], [-11.776, 4.508, 12.174], [-5.824, 1.151, 12.218], [-7.882, 4.494, 12.155], [-2.048, 1.161, 12.222], [-3.926, 4.667, 12.22], [-13.774, 1.107, 12.16], [-15.691, 4.498, 12.157], [-11.762, -0.035, 13.805], [-13.73, 3.354, 13.792], [-8.033, -0.003, 13.782], [-9.8, 3.334, 13.761], [-3.925, 0.084, 13.326], [-6.14, 3.429, 13.821], [0.197, -0.018, 13.794], [-1.751, 3.428, 13.804], [-11.827, 2.198, 15.108], [-13.655, 5.61, 15.154], [-7.918, 2.183, 15.173], [-9.884, 5.673, 15.171], [-3.935, 2.435, 15.393], [-6.163, 5.589, 15.116], [0.042, 2.189, 15.171], [-1.678, 5.606, 15.1], [-9.984, 1.254, 16.521], [-11.687, 4.353, 15.87], [-5.849, 1.053, 15.703], [-8.237, 4.304, 16.62], [-2.017, 1.063, 15.695], [-3.924, 5.004, 15.603], [-13.627, 1.108, 16.572], [0.22, 4.426, 16.524], [-3.91, 5.483, 17.673], [-3.957, 9.365, 18.648], [-6.213, 7.686, 17.802], [-8.965, 6.251, 18.025], [-6.554, 11.118, 18.213], [-9.293, 9.583, 18.063], [-11.798, 7.598, 17.952], [-14.674, 6.218, 17.942], [-11.832, 11.384, 17.955], [-14.382, 9.484, 18.051], [-1.674, 7.732, 17.804], [-1.283, 11.016, 18.18], [-1.843, 6.11, 20.582], [-1.78, 9.378, 20.721], [-4.52, 7.431, 20.652], [-7.187, 6.095, 20.639], [-4.449, 11.17, 20.703], [-7.07, 9.292, 20.492], [-9.779, 7.718, 20.631], [-12.397, 6.126, 20.627], [-9.691, 11.272, 20.539], [-12.27, 9.416, 20.492], [-14.964, 7.759, 20.567], [-14.918, 11.183, 20.606], [-3.916, 6.024, 23.229], [-3.916, 9.427, 23.229], [-6.535, 7.726, 23.229], [-9.154, 6.024, 23.229], [-6.535, 11.128, 23.229], [-9.154, 9.427, 23.229], [-11.773, 7.726, 23.229], [-14.392, 6.024, 23.229], [-11.773, 11.128, 23.229], [-14.392, 9.427, 23.229], [-1.297, 7.726, 23.229], [-1.297, 11.128, 23.229], [-2.17, 6.025, 25.798], [-2.17, 9.427, 25.798], [-4.789, 7.726, 25.798], [-7.408, 6.025, 25.798], [-4.789, 11.128, 25.798], [-7.408, 9.427, 25.798], [-10.027, 7.726, 25.798], [-12.646, 6.025, 25.798], [-10.027, 11.128, 25.798], [-12.646, 9.427, 25.798], [-15.266, 7.726, 25.798], [-15.266, 11.128, 25.798]]}, "notes_on_the_results": {"warnings": ["The ceramic's highest atom, from which the height is taken, is one O that stands 0.85 Å higher than the top of the bare face. It needn't have risen alone."]}, "run_times": ["search of a film's placings with PET-MAD (128 atoms): 90 s on 16 vCPUs (Intel Xeon).", "r²SCAN+rVV10 relaxation of a slab, 5 runs (48 to 128 atoms): 46 to 1,000 s each on 16 vCPUs (AMD EPYC, Intel Xeon).", "r²SCAN+rVV10 levels of a slab (128 atoms): 127 s on 16 vCPUs (AMD EPYC)."]}